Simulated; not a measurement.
{"formula": "Ti6NS2", "space_group": "C2/m", "property": "electric field gradients and quadrupole couplings", "method": {"name": "r²SCAN", "program": "dft", "known_error": "In our tests on 74 crystals, 83 quadrupole couplings of various elements lay typically 10% from the measured ones, and within 25% four times in five, though small ones can be far off."}, "notes": ["The gradients are for atoms at rest. Vzz is the tensor's principal value of largest size. A coupling is the size of eQVzz/h, for the isotope's tabulated quadrupole moment Q (Stone, IAEA, INDC(NDS)-0833, 2021). A site's number counts its element's sites in the structure's order."], "caution": "Some of these results are doubtful; see the notes after them.", "values": {"sites": {"Ti1": {"Vzz_1e21_V_per_m2": 5.32, "asymmetry": 0.75, "isotope": "49Ti", "quadrupole_coupling_size_MHz": 31.8, "highest_NQR_line_MHz": 6.41}, "Ti2": {"Vzz_1e21_V_per_m2": -1.46, "asymmetry": 0.52, "isotope": "49Ti", "quadrupole_coupling_size_MHz": 8.73, "highest_NQR_line_MHz": 1.82}, "Ti3": {"Vzz_1e21_V_per_m2": -1.93, "asymmetry": 0.31, "isotope": "49Ti", "quadrupole_coupling_size_MHz": 11.5, "highest_NQR_line_MHz": 2.45}, "N": {"Vzz_1e21_V_per_m2": 1.05, "asymmetry": 0.94, "Vzz_axis": "along b", "isotope": "14N", "quadrupole_coupling_size_MHz": 0.519, "highest_NQR_line_MHz": 0.511}, "S": {"Vzz_1e21_V_per_m2": -2.62, "asymmetry": 0.12, "isotope": "33S", "quadrupole_coupling_size_MHz": 4.39, "highest_NQR_line_MHz": 2.2}}}, "structure": {"cell": {"a": 10.08, "b": 3.201, "c": 7.571, "beta": 91.4}, "sites": [["Ti", "4i", 0.0531, 0, 0.7379], ["Ti", "4i", 0.3553, 0, 0.5622], ["Ti", "4i", 0.366, 0, 0.9504], ["N", "2a", 0, 0, 0], ["S", "4i", 0.2577, 0, 0.248]], "relaxed_in": "r²SCAN", "starting_structure": "a calculated one from the Alexandria database"}, "ground_state": {"method": "r²SCAN", "program": "dft", "energy_above_hull_meV_per_atom": 37, "magnetic_order": "none"}, "notes_on_the_results": {"notes": ["By Löwdin's projections, N's p orbital along the axis of Vzz holds 1.40 electrons, and the two across it 1.43 each on average. These counts move charge from anions to cations, so they compare only between sites with like neighbours, and to about 0.03 electron. In our tests an imbalance of under 0.2 electron followed the gradient poorly.", "At Ti1, Ti2, Ti3 and S, a coarser mesh of k-points may change the gradient by up to a quarter, or by 0.04 × 10²¹ V/m² where it is small.", "Where the asymmetry is near 1, Vzz's sign and axis say little."]}, "run_times": {"this_property": ["r²SCAN single point with electric field gradients, 2 runs (9 atoms): 17 s (1,600 k-points) and 33 s (3,402 k-points) on 16 vCPUs (AMD EPYC).", "r²SCAN single point (9 atoms, 750 k-points): 16 s on 16 vCPUs (AMD EPYC).", "Together these used 18 vCPU-minutes."]}}